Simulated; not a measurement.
{"formula": "InTe2", "space_group": "Cmcm", "property": "Bader charges", "method": {"name": "r²SCAN+rVV10, with Bader's analysis of the density", "program": "our DFT code", "known_error": "In our tests on over 100 crystals, our DFT code's and VASP's mean charges of an element differed by 0.01 e in the median, and by about 0.3 e at most, in perchlorates, where our DFT code's match a calculation with all the electrons."}, "notes": ["Sites are numbered by element in the order of the structure's list, and are given only where an element's atoms differ by 0.05 e or more.", "A Bader charge is not an oxidation state: in a salt it's usually smaller, and in an alloy it also counts how the atoms share the space.", "Our own script averages the atoms' charges, and gives any maximum of the density on a bond between two like atoms of a non-metal or metalloid to those atoms.", "Electrons between the atoms, as in an electride, count as an atom's unless the density has a maximum there.", "The values leave out spin–orbit coupling."], "structure": {"cell": {"a": 4.268, "b": 14.565, "c": 5.943}, "sites": [["In", "4c", 0, 0.1635, 0.25], ["Te", "4c", 0, 0.5165, 0.25], ["Te", "4c", 0, 0.8053, 0.25]], "relaxed_in": "r²SCAN+rVV10", "starting_structure": "a calculated one from the Alexandria database"}, "values": {"mean_charges_e": {"In": 0.87, "Te": -0.44}, "charges_of_unlike_sites_e": {"Te1": -0.28, "Te2": -0.59}, "mean_basin_volumes_Å3": {"In": 20.5, "Te": 35.9}}, "ground_state": {"method": "r²SCAN+rVV10", "program": "our DFT code", "energy_above_hull_meV_per_atom": 67, "magnetic_order": "none"}, "run_times": {"this_property": ["Our DFT code, r²SCAN+rVV10 single point with Bader charges (6 atoms, 480 k-points): 26 s on 4 vCPUs (AMD EPYC)."]}}